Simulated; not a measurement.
{"formula": "ScFe5", "space_group": "F-43m", "property": "relaxed structure and formation energy", "method": {"name": "r²SCAN", "program": "dft", "known_error": "On magnetic metals in our tests, it missed measured formation enthalpies by 0.08 eV per atom and volumes by 2% on average. Its competing phases and elements may have used any of our builds. Put on one zero, their energies agreed within 0.13 meV per atom in nine of ten, but about one magnetic run in fifty ended in another state."}, "notes": ["A learned potential took the relaxation's first steps, and DFT finished it. No distortion of lower symmetry was looked for, except any that an order of spins or orbitals brings, so the crystal may be unstable against one.", "The hull is built from a list of measured and predicted phases of these elements, in the same method. Most of those were relaxed by a learned potential and then loosely by DFT, which in a few left the potential's cell as it was.", "In our tests the cohesive energies of 22 transition metals missed by 0.4 eV per atom on average, and a compound carries its elements' errors in proportion.", "The states at the Fermi level are averaged over about 0.1 eV.", "A label such as Fe1 counts that element's sites, in the structure's order.", "The formation energy is relative to hcp Sc (ferromagnetic in r²SCAN, unlike the real metal; the moments lower that metal by about 40 meV per Sc atom) and ferromagnetic bcc Fe.", "r²SCAN puts the magnetic metals Cr, Fe and Co too low in energy beside many of their compounds, so one that has been made can seem unstable, most of all where that element is among its competing phases. In our tests, the formation energies of CoSb, Co₂P, Zr₂Co, HfCo₂, FeGe, FeSi and Cr₃Si lay about 0.1 to 0.2 eV per atom above measured ones, but those of Pt's alloys with Cr or Fe (CrPt₃, FePt, FePt₃ and Fe₃Pt) lay about as far below.", "r²SCAN can give a metal moments that are too large, or that the real one lacks, and can choose the wrong order."], "caution": "Some of these results are doubtful; see the notes after them.", "values": {"formation_energy_eV_per_atom": -0.042, "energy_above_hull_meV_per_atom": 42, "cohesive_energy_eV_per_atom": 4.6, "band_gap_eV": 0.0, "states_at_fermi_level_per_eV_per_atom": 0.55, "unenhanced_sommerfeld_coefficient_mJ_per_K2_per_mol_of_atoms": 1.3, "density_g_per_cm3": 6.75, "volume_Å3_per_atom": 13.3, "magnetic_order": "ferrimagnetic", "kind_of_order_is_decided_in_this_method": true, "net_moment_μB_per_formula_unit": 11.52, "dimensions_of_bonding": 3, "is_polar": false, "nearest_neighbours_Å": {"Fe–Fe": 2.41, "Sc–Fe": 2.83}, "neighbours": {"Sc": "16 Fe (12 at 2.83 and 4 at 2.96 Å)", "Fe1": "12 Fe at 2.83 Å and 4 Sc at 2.96 Å", "Fe2": "9 Fe (3 at 2.41, 3 at 2.42 and 3 at 2.83 Å) and 3 Sc at 2.83 Å [icosahedron]"}, "lowest_mixture_of_other_formulas": [{"formula": "Sc6Fe23", "space_group": "Fm-3m", "share_of_atoms": 0.806, "formation_energy_eV_per_atom": -0.105, "structure_is_by_analogy": true}, {"formula": "Fe", "share_of_atoms": 0.194}], "energy_above_that_mixture_meV_per_atom": 42}, "structure": {"cell": {"a": 6.834}, "sites": [["Sc", "4a", 0, 0, 0], ["Fe", "4c", 0.25, 0.25, 0.25], ["Fe", "16e", 0.6248, 0.6248, 0.6248]], "relaxed_in": "r²SCAN", "before_relaxation": {"source": "a calculated one from the Alexandria database", "space_group": "F-43m", "cell": {"a": 6.788}, "sites": [["Sc", "4a", 0, 0, 0], ["Fe", "4c", 0.25, 0.25, 0.25], ["Fe", "16e", 0.6245, 0.6245, 0.6245]]}}, "notes_on_the_results": {"notes": ["Learned potentials relaxed some other structures of this formula and put them higher, and DFT didn't calculate them, so one may still be lower. The nearest is in space group P6/mmm, and is estimated to lie about 45 meV per atom higher.", "The relaxed crystal is itself among the listed phases, one from Alexandria."]}, "run_times": {"relaxation_and_ground_state": ["The learned potential PET-OMat, first guess at the structure, which DFT may not use (6 atoms): 9 s on 4 vCPUs (AMD EPYC).", "r²SCAN single point, 2 runs (6 atoms, spin-polarised): 11 s (5×5×5 k-mesh) and 23 s (8×8×8 k-mesh, light settings) on 4 vCPUs (AMD EPYC).", "r²SCAN relaxation (6 atoms, 8×8×8 k-mesh, spin-polarised, 6 steps): 17 s on 4 vCPUs (AMD EPYC).", "r²SCAN relaxation, 4 runs (spin-polarised): from 18 s (12 atoms, 256 k-points, 6 steps) to 35 s (12 atoms, 500 k-points, 7 steps) on 16 vCPUs (AMD EPYC), summing to 93 s.", "r²SCAN single point, 10 runs: from 4 s (6 atoms, 8×8×8 k-mesh, light settings) to 25 s (12 atoms, 256 k-points, spin-polarised, light settings) on 4 vCPUs (AMD EPYC), summing to 2.8 min.", "r²SCAN single point, 4 runs (12 atoms, spin-polarised): from 14 s (256 k-points, light settings) to 21 s (576 k-points) on 16 vCPUs (AMD EPYC), summing to 68 s.", "r²SCAN single point with band energies (6 atoms, 10×10×10 k-mesh, bands at 108 k-points, spin-polarised): 22 s on 4 vCPUs (AMD EPYC).", "Together these used 59 vCPU-minutes."]}}